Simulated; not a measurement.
{"formula": "H14B12O12", "space_group": "P2_1/c", "property": "relaxed structure and formation energy", "method": {"name": "r²SCAN+rVV10", "program": "dft", "known_error": "On layered crystals in our tests, it missed measured formation enthalpies by 0.08 eV per atom and volumes by 1.9% on average. Its competing phases and elements may have used any of our builds. Put on one zero, their energies agreed within 0.13 meV per atom in nine of ten, but about one magnetic run in fifty ended in another state."}, "notes": ["The hull is built from a list of measured and predicted phases of these elements, in the same method. Most of those were relaxed by a learned potential and then loosely by DFT, which in a few left the potential's cell as it was.", "The formation energy leaves out zero-point energy, which matters with so much hydrogen.", "A label such as H1 counts that element's sites, in the structure's order.", "Our list of phases has no other structure of this formula, so none was compared.", "The gap in r²SCAN+rVV10 is typically 20 to 30% too narrow, by our tests."], "values": {"formation_energy_eV_per_atom": -1.131, "energy_above_hull_meV_per_atom": 251, "cohesive_energy_eV_per_atom": 4.88, "band_gap_eV": 2.49, "gap_is_direct": true, "least_direct_gap_eV": 2.49, "density_g_per_cm3": 2.04, "volume_Å3_per_atom": 7.21, "magnetic_order": "none", "dimensions_of_bonding": 2, "is_polar": false, "nearest_neighbours_Å": {"H–O": 0.98, "B–O": 1.43}, "neighbours": {"H1": "1 O at 1.05 Å, facing 1 O at 1.43 Å (O–H···O 179°)", "H2": "2 O at 1.06 and 1.39 Å (174° apart)", "H3, H5, H6 and H7": "1 O at 0.98 Å, facing 1 O at 1.76 to 1.92 Å (O–H···O 160 to 172°)", "H4": "1 O at 0.99 Å, facing 1 O at 1.74 Å (O–H···O 156°)", "B1, B2, B3, B4, B5 and B6": "1 O at 1.43 to 1.46 Å and 5 B at 1.77 to 1.81 Å", "O1": "2 H at 1.05 and 1.06 Å (112° apart) and 1 B at 1.46 Å", "O2, O3, O5 and O6": "1 H at 0.98 to 0.99 Å and 1 B at 1.43 to 1.44 Å", "O4": "2 H at 0.98 and 1.39 Å and 1 B at 1.43 Å"}, "lowest_mixture_of_other_formulas": [{"formula": "B2O3", "space_group": "Cmc2_1", "share_of_atoms": 0.526, "formation_energy_eV_per_atom": -2.582, "structure_is_from": "the Materials Project"}, {"formula": "H2", "space_group": "I4/mmm", "share_of_atoms": 0.248, "formation_energy_eV_per_atom": -0.004, "structure_is_from": "the Materials Project"}, {"formula": "B14H16", "space_group": "C2/c", "share_of_atoms": 0.226, "formation_energy_eV_per_atom": -0.097, "structure_is_by_analogy": true}], "energy_above_that_mixture_meV_per_atom": 251}, "measured": ["Measured at 293 K: a = 8.237 Å, b = 8.293 Å, c = 11.718 Å and β = 134.52° (Stasko et al., Inorganic Chemistry, 2004; COD 4311167). The relaxed volume is 4.0% smaller. In the measured cell, the relaxed fractional coordinates put every atom but H within 0.05 Å of its measured place, and every H within 0.23 Å. A measured place of H is often rough, above all where it was found with X-rays, which hardly see H and put it too near the atom that it is bonded to.", "Measured: volume 7.51 Å³/atom (293 K, diffraction)."], "structure": {"cell": {"a": 8.131, "b": 8.189, "c": 11.576, "beta": 134.7}, "sites": [["H", "4e", 0.0139, 0.0643, 0.1873], ["H", "4e", 0.1834, 0.6108, 0.7895], ["H", "4e", 0.2919, 0.648, 0.5183], ["H", "4e", 0.3204, 0.1229, 0.111], ["H", "4e", 0.3362, 0.1606, 0.9088], ["H", "4e", 0.4363, 0.7461, 0.8535], ["H", "4e", 0.4465, 0.1415, 0.3381], ["B", "4e", 0.0612, 0.5037, 0.8888], ["B", "4e", 0.0681, 0.6869, 0.9766], ["B", "4e", 0.1457, 0.1648, 0.5187], ["B", "4e", 0.151, 0.6304, 0.1604], ["B", "4e", 0.2026, 0.0865, 0.6894], ["B", "4e", 0.282, 0.5308, 0.1047], ["O", "4e", 0.1218, 0.5009, 0.7966], ["O", "4e", 0.1296, 0.6554, 0.4614], ["O", "4e", 0.2726, 0.204, 0.0289], ["O", "4e", 0.2732, 0.7408, 0.2952], ["O", "4e", 0.381, 0.1547, 0.8495], ["O", "4e", 0.4787, 0.0469, 0.3048]], "relaxed_in": "r²SCAN+rVV10", "before_relaxation": {"source": "a measured one from the Crystallography Open Database", "space_group": "P2_1/c", "cell": {"a": 8.237, "b": 8.293, "c": 11.718, "beta": 134.52}, "sites": [["H", "4e", 0.027, 0.062, 0.198], ["H", "4e", 0.193, 0.606, 0.797], ["H", "4e", 0.257, 0.651, 0.509], ["H", "4e", 0.307, 0.141, 0.102], ["H", "4e", 0.343, 0.163, 0.9], ["H", "4e", 0.416, 0.739, 0.845], ["H", "4e", 0.462, 0.128, 0.354], ["B", "4e", 0.06, 0.503, 0.8876], ["B", "4e", 0.0652, 0.6843, 0.9752], ["B", "4e", 0.1449, 0.1641, 0.5182], ["B", "4e", 0.1499, 0.63, 0.1583], ["B", "4e", 0.202, 0.085, 0.6881], ["B", "4e", 0.2787, 0.5302, 0.1026], ["O", "4e", 0.1176, 0.505, 0.7959], ["O", "4e", 0.1243, 0.6596, 0.4576], ["O", "4e", 0.2711, 0.2065, 0.0291], ["O", "4e", 0.2707, 0.7417, 0.2906], ["O", "4e", 0.3779, 0.1523, 0.846], ["O", "4e", 0.4846, 0.0467, 0.3088]]}}, "notes_on_the_results": {"notes": ["DFT reaches this structure both by itself and after a learned potential has taken the relaxation's first steps. No distortion of lower symmetry was looked for, except any that an order of spins or orbitals brings, so the crystal may be unstable against one.", "The strongest bonds, judged by their lengths, form layers, and the shortest contact between those is H–O at 1.74 Å. Between atoms other than H it is O–O at 2.67 Å.", "The formation energy is relative to H₂ molecules, α-rhombohedral B and O₂ molecules.", "The relaxed crystal is itself among the listed phases, one from the Materials Project, and the Materials Project or the COD lists a sample in its space group.", "No moments survive from a start with parallel spins.", "The band gap is direct, at Γ."]}, "run_times": {"relaxation_and_ground_state": ["The learned potential PET-MAD, first guess at the structure, which DFT may not use (76 atoms): 39 s on 4 vCPUs (AMD EPYC).", "r²SCAN+rVV10 single point, 2 runs (76 atoms, 3×3×3 k-mesh, spin-polarised): 16 to 21 s each on 16 vCPUs (Intel Xeon).", "r²SCAN+rVV10 relaxation, 4 runs (76 atoms): from 16 s (16 k-points, 5 steps) to 29 s (16 k-points, 7 steps) on 16 vCPUs, summing to 83 s.", "r²SCAN+rVV10 single point with band energies, 2 runs (76 atoms, 3×3×3 k-mesh): 24 s (bands at 20 k-points) and 37 s (bands at 53 k-points) on 16 vCPUs (Intel Xeon).", "Together these used 51 vCPU-minutes."]}}